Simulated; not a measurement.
{"formula": "UCu4Al8", "space_group": "I4/mmm", "property": "electric field gradients and quadrupole couplings", "method": {"name": "r²SCAN", "program": "dft", "known_error": "In our tests on 74 crystals, none a known magnet or with a U, 83 quadrupole couplings lay typically 10% from the measured ones, but small ones can be far off, and in four salts with nearly degenerate d orbitals Fe's Mössbauer splittings were mostly 1.6 to 3 times too large."}, "notes": ["The gradients are for atoms at rest. Vzz is the tensor's principal value of largest size. A coupling is the size of eQVzz/h, for the isotope's tabulated quadrupole moment Q (Stone, IAEA, INDC(NDS)-0833, 2021). A site's number counts its element's sites in the structure's order.", "Spin–orbit coupling is left out, which can move the gradients at and beside U. In our tests it moved some heavy elements' by next to nothing, and Bi's in Bi₂Se₃ by over half.", "The remaining notes are on the crystal's structure and ground state.", "A partly filled 5f shell has several states in r²SCAN, and a calculation can end in one that is up to 0.1 eV per atom above the lowest, with another gap and another ranking of the magnetic orders. In our tests, r²SCAN's volumes for metals with moments on uranium ran from 4% too small to 7% too large.", "DFT can miss strong correlation in the 5f bands of uranium, so the real states at the Fermi level may be quite different.", "r²SCAN can give a metal moments that are too large, or that the real one lacks, and can choose the wrong order."], "caution": "Some of these results are doubtful; see the notes after them.", "structure": {"cell": {"a": 8.783, "c": 5.081}, "sites": [["U", "2a", 0, 0, 0], ["Cu", "8f", 0.25, 0.25, 0.25], ["Al", "8i", 0.3477, 0, 0], ["Al", "8j", 0.2817, 0.5, 0]], "relaxed_in": "r²SCAN", "starting_structure": "a calculated one from the Materials Project"}, "values": {"sites": {"U": {"Vzz_1e21_V_per_m2": null}, "Cu": {"Vzz_1e21_V_per_m2": -2.57, "asymmetry": 0.82, "isotope": "63Cu", "quadrupole_coupling_size_MHz": 13.7, "highest_NQR_line_MHz": 7.58}, "Al1": {"Vzz_1e21_V_per_m2": 1.57, "asymmetry": 0.66, "isotope": "27Al", "quadrupole_coupling_size_MHz": 5.56, "highest_NQR_line_MHz": 1.56}, "Al2": {"Vzz_1e21_V_per_m2": 1.5, "asymmetry": 0.32, "isotope": "27Al", "quadrupole_coupling_size_MHz": 5.32, "highest_NQR_line_MHz": 1.57}}}, "ground_state": {"method": "r²SCAN", "program": "dft", "energy_above_hull_meV_per_atom": 0, "magnetic_order": "antiferromagnetic"}, "notes_on_the_results": {"notes": ["In 10²¹ V/m², Vzz comes out as +3.55 (asymmetry 0.24) at U. That isn't given as a value, since the f shell may be partly filled, and this calculation can't be relied on for which of its orbitals are filled.", "At Cu, a coarser mesh of k-points changes the gradient by 8%.", "By Löwdin's projections, Cu's d orbitals hold 9.69 electrons, and dxy + dx²−y² − (dxz + dyz)/2 − dz² is −0.03, with z along the axis of Vzz. These counts move charge from anions to cations, so they compare only between sites with like neighbours, and to about 0.03 electron. A positive imbalance makes Vzz more positive, but uneven p orbitals, which aren't counted, often outweigh it.", "At Al1 and Al2, a coarser mesh of k-points may change the gradient by up to a quarter, or by 0.04 × 10²¹ V/m² where it is small.", "The gradients are those of the magnetic state, whose order, uneven filling of the orbitals or slight distortion can give a site a gradient or an asymmetry that the structure's symmetry forbids. Where it makes a site's atoms differ, the largest is given. Vzz runs from −2.57 to −2.36 at Cu. An NQR line leaves out the hyperfine field of that order, which would split it.", "Where the asymmetry is near 1, Vzz's sign and axis say little.", "The remaining notes are on the crystal's structure and ground state.", "Learned potentials relaxed some other structures of this formula and put them higher, and DFT didn't calculate them, so one may still be lower.", "The ground state's moments on uranium are the spins alone, without the orbital moments that spin–orbit coupling brings. The real moments on uranium, and their order, may be quite different, and in many such metals they vanish.", "In its magnetic order, a distortion strains the crystal by up to 0.2%, which is averaged out in the structure that is given."]}, "run_times": {"this_property": ["r²SCAN single point with electric field gradients, 2 runs (26 atoms, spin-polarised): 30 s (128 k-points) and 39 s (320 k-points) on 16 vCPUs (AMD EPYC).", "r²SCAN single point (26 atoms, 240 k-points, spin-polarised): 53 s on 16 vCPUs (AMD EPYC).", "Together these used 33 vCPU-minutes."]}}